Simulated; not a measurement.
{"formula": "NdBi2O4Br", "space_group": "P4/mmm", "property": "point defect", "of": {"defect": "Nd vacancy"}, "method": {"name": "HSE06 supercell at one k-point, with the atoms held where r²SCAN left them after a search in PBEsol, and corrected for its size", "program": "VASP 6.6.1, with our DFT code for the band gap and the permittivities, and pydefect 0.10.1 for the correction", "known_error": "This sort of defect wasn't checked systematically, but donors' levels deeper than 0.1 eV were 0.3 eV from measured ones on average, and anion vacancies' 0.5 eV; it binds localised holes less deeply than our study in r²SCAN, by up to 2 eV in the widest gaps."}, "notes": ["Charges from +3 to −3 were calculated, in a supercell of 64 atoms whose images lie 11.2 Å apart. There, at one mean-value k-point, away from Γ, VASP relaxed 48 defect structures with PBEsol, and then, with r²SCAN, the best at each charge that the defect held. A relaxation stops, often at its first step in the second functional, once it is predicted to gain under 4 meV more in the first or 8 meV in the second, and that gain is counted. One that runs out of steps may have up to 50 meV left. The size correction (after Kumagai and Oba) uses a static permittivity of 15 to 35 by axis.", "At a charge of −1 or above, the vacancy's holes can bond the anions around it in many ways. So further starting structures brought those anions together, or moved one towards the empty site. The most promising new structures, if any, were also relaxed in r²SCAN, and count where it finds them clearly lower. A still lower one isn't ruled out.", "Only the nearest neighbours are listed, so longer bonds may be left out.", "The remaining notes are on the crystal's structure and ground state.", "Nd is calculated as trivalent, with its 4f electrons held in the core, so their moment and levels are left out. Its PAW file is pslibrary's, regenerated with an added f projector that was set by agreement with VASP.", "The gap in r²SCAN is typically 20 to 30% too narrow, by our tests.", "With spin–orbit coupling a gap in r²SCAN is usually too narrow, so it needn't be nearer the real one than the gap without.", "The ground state's values with spin–orbit coupling are our DFT code's without it, plus the changes that VASP finds in r²SCAN, since our DFT code can't add it with our PAW files that hold 4f electrons in the core."], "caution": "Some of these results are doubtful; see the notes after them.", "values": {"host_band_gap_eV": 2.14, "stable_charges": null, "transition_levels": [{"charges": "+2/-3", "above_valence_band_eV": null, "below_conduction_band_eV": null}]}, "structure": {"cell": {"a": 3.945, "c": 9.344}, "sites": [["Nd", "1a", 0, 0, 0], ["Bi", "2h", 0.5, 0.5, 0.272], ["O", "4i", 0, 0.5, 0.1571], ["Br", "1b", 0, 0, 0.5]], "relaxed_in": "r²SCAN", "starting_structure": "a measured one from the Crystallography Open Database"}, "ground_state": {"method": "r²SCAN", "program": "our DFT code", "energy_above_hull_meV_per_atom": 0, "magnetic_order_without_4f_moments": "none"}, "notes_on_the_results": {"notes": ["VASP then ran HSE06 on seven of the defect's structures and on the perfect cell, with the atoms held. Those are the states that were stable in r²SCAN or might become so, and the hybrid hasn't tested any other charge. The valence-band top is the perfect cell's highest level, moved by r²SCAN's step from its k-point to the true top, and the gap of 2.1 eV is HSE06's by our DFT code. These values leave out spin–orbit coupling, which narrows the ground state's gap by 0.17 eV. The 4f electrons of Nd are held in the core, so any band edge, level or trapping that they would bring is left out.", "As the Fermi level rises through the gap, the defect's charge seems to go from +2 to −3. (+2/−3) isn't settled: at a charge of −2, the study in r²SCAN, with self-interaction taken out, traps its hole, and the hybrid binds it less than that study does, and by under 0.6 eV if at all, on a structure from that study. Whatever that state's energy, the charges −1 and −3 cross 0.64 eV above the valence-band top and 1.50 eV below the conduction-band bottom. The charge of +2 may not be stable at all, since the state at a charge of −2 may lie lower.", "Counting from the valence-band top, the study from r²SCAN's energies, in the same gap, has (+2/−2) at 0.79 eV; (−2/−3) at 0.96 eV. That study's energy at a charge of −2 isn't plain r²SCAN's, whose self-interaction tends to spread a carrier. The trapped hole's energy is taken from its orbital, as calculated in the same structure without that carrier.", "At a charge of −3, its 8 nearest O (at first 2.46 Å away) move about 0.15 Å outwards. At a charge of +2, with one unpaired electron and 74% of the atoms' spin on two O, one O atom nearby moves 3.0 Å, and then has 2 Bi at 2.17 to 2.20 Å and 1 Nd at 2.38 Å, while one other O atom moves 2.6 Å, and 3 atoms have between them formed 2 O–O bonds of 1.37 Å.", "At a charge of +1, HSE06 leaves a force of 2.0 eV/Å, net of any in the perfect cell, on an atom of a localised state that misses being stable by 0.14 eV, so that state might gain up to some tenths of an eV by relaxing. With self-interaction taken out, the study in r²SCAN traps a hole 0.96 eV from the valence-band top, at a charge of −2. Methods can differ by half an eV or more on such a carrier, even on one structure.", "These further numbers aren't settled. A state at a charge of −2 isn't counted, since a carrier is bound less than in r²SCAN with its self-interaction taken out. If it is counted, then by HSE06's own states, at +3, +2, +1, 0, −1, −2 and −3, the metastable (−2/−3) lies 0.55 eV above the valence-band top, and (+2/−3) lies 0.90 eV above the valence-band top.", "The study in r²SCAN has these doubts, which the hybrid hasn't tested. With the Fermi level at the valence-band top, Bi on Nd's site and a distant vacancy of Bi together cost 1.9 eV less, so there this vacancy may turn into such a pair.", "The remaining notes are on the crystal's structure and ground state.", "The ground state's band edges weren't searched for again with spin–orbit coupling, so its gap with that may be too wide."]}, "run_times": {"this_property": ["Our DFT code, r²SCAN single point, 2 runs (8 atoms): 5 s (64 k-points) and 6 s (256 k-points) on 4 vCPUs (Intel Xeon).", "Our DFT code, HSE06 single point with band energies (8 atoms, 64 k-points, bands at 1 k-point): 20 s on 16 vCPUs (Intel Xeon).", "Our DFT code, r²SCAN single point with band energies (8 atoms, 128 k-points, bands at 4 k-points): 5 s on 4 vCPUs (AMD EPYC).", "Our DFT code, r²SCAN DFPT Γ-point phonons, permittivity and Born charges with their ground state (8 atoms, 100 k-points, 400-point k-mesh for the field's response in a reduced basis, 1,176-point k-mesh for the sum of the electric susceptibility): 61 s on 16 vCPUs (AMD EPYC).", "pydefect, finite-size charge corrections, 68 runs: 2 to 4 s each on 4 vCPUs, summing to 2.5 min.", "Its runs, timed or not, include those on the perfect crystal, and the semilocal search for the defect's structures."]}}